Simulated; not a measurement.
{"formula": "Pb5S2I6", "space_group": "C2/m", "property": "relaxed structure and ground state", "method": {"name": "B3LYP", "program": "dft", "in_general": "The crystal is relaxed with density functional theory in a plane-wave PAW code, using B3LYP, a hybrid functional that was fitted to molecules, with a fifth of exact exchange, with spin. DFT starts from a learned potential's guess (PET-MAD or PET-OMat) where that lies near the starting structure, and from the starting structure too where the guess goes far. A few collinear magnetic orders are tried wherever a moment survives, and the relaxation keeps the starting symmetry unless such an order lowers it. All this is at 0 K, for perfectly ordered crystals, without zero-point energy, spin–orbit coupling, a Hubbard U or long-range dispersion forces. Here r²SCAN relaxes each crystal first and searches its magnetic orders. B3LYP then relaxes it again on a coarser k-mesh, and its energy is corrected to the usual mesh by the change that r²SCAN shows between the two. In HSE06, where we tested it, that leaves an error of about 2 meV per atom in an insulator, and up to 20 in a metal. Where both functionals give a crystal no moments and a gap of over 0.15 eV, and r²SCAN shows that the coarser mesh displaces its structure, that is corrected in the same way.", "caveats": ["Spin–orbit coupling, which is left out, may narrow this gap. In our tests on 186 insulators with lead, pooled over methods from PBE and r²SCAN to hybrids and G₀W₀, it took 0.3 eV off the gap in the median, and up to 1.4."]}, "structure": {"cell": {"a": 15.969, "b": 4.605, "c": 15.521, "beta": 100.01}, "sites": [["Pb", "2a", 0, 0, 0], ["Pb", "4i", 0.1394, 0, 0.4666], ["Pb", "4i", 0.2156, 0, 0.7471], ["S", "4i", 0.2811, 0, 0.5944], ["I", "4i", 0.1434, 0, 0.1904], ["I", "4i", 0.3915, 0, 0.0806], ["I", "4i", 0.4182, 0, 0.3697]], "relaxed_in": "B3LYP", "starting_structure": "a measured one from the Crystallography Open Database", "before_relaxation": {"space_group": "C2/m", "cell": {"a": 14.338, "b": 4.437, "c": 14.552, "beta": 98.04}, "sites": [["Pb", "2a", 0, 0, 0], ["Pb", "4i", 0.1266, 0, 0.4633], ["Pb", "4i", 0.2164, 0, 0.7606], ["S", "4i", 0.2803, 0, 0.5943], ["I", "4i", 0.1185, 0, 0.2043], ["I", "4i", 0.3637, 0, 0.064], ["I", "4i", 0.4266, 0, 0.3565]]}}, "values": {"volume_Å3_per_atom": 43.23, "density_g_per_cm3": 5.5, "formation_energy_eV_per_atom": -0.741, "band_gap_eV": 2.98, "least_direct_gap_eV": 3.15, "magnetic_order": "none"}, "measured": ["Measured at an unlisted temperature: a = 14.338 Å, b = 4.437 Å, c = 14.552 Å and β = 98.04° (Zeitschrift für Naturforschung B 25, 223, 1970; COD 7222854). The relaxed volume is 22.6% larger. In the measured cell, the relaxed fractional coordinates put the farthest atom 0.44 Å from its measured place. One Pb atom's 6 nearest I in the measured crystal lie at a mean of 3.19 Å, and in the relaxed one the same atoms lie at a mean of 3.31 Å. One Pb atom's 3 nearest S in the measured crystal lie at a mean of 2.75 Å, and in the relaxed one the same atoms lie at a mean of 2.82 Å. Either the calculation or the measurement may be at fault, since published coordinates are often much less sure than the cell."], "notes_on_the_results": {"notes": ["Relaxed Pb₅S₂I₆: space group C2/m, 13 atoms in the primitive cell, 43.23 Å³ per atom, 5.50 g/cm³", "Neighbours: Pb1 has 6 I (4 at 3.26 and 2 at 3.41 Å) [PbI₆ octahedron]. Pb2 has 3 S (1 at 2.74 and 2 at 2.87 Å) and 2 I at 3.66 Å [3 more I at 4.27 to 4.30 Å]. Pb3 has 1 S at 2.75 Å and 4 I (2 at 3.25 and 2 at 3.44 Å) [2 more I at 4.12 Å]. S has 4 Pb (1 at 2.74, 1 at 2.75 and 2 at 2.87 Å). I1 has 3 Pb (2 at 3.25 and 1 at 3.41 Å). I2 has 2 Pb at 3.26 Å (90° apart). I3 has 4 Pb (2 at 3.44 and 2 at 3.66 Å).", "The strongest bonds, judged by their lengths, form layers, and the shortest contact between those is Pb–I at 4.12 Å.", "Formation energy: −0.741 eV per atom, from fcc Pb (space group Fm-3m), orthorhombic S₈ (space group Fddd) and solid I₂ (space group Cmce).", "Magnetism: no moments.", "r²SCAN had relaxed the crystal to 37.44 Å³ per atom.", "Band gap (B3LYP): 2.98 eV, indirect, from a point near k = (0, 0.19, 0) to the zone-boundary point k = (1, 0, 0). The least direct gap is 3.15 eV, at the zone-boundary point k = (1, 0, 0). Spin–orbit coupling, which is left out, may narrow this gap. In our tests on 186 insulators with lead, pooled over methods from PBE and r²SCAN to hybrids and G₀W₀, it took 0.3 eV off the gap in the median, and up to 1.4. On this structure r²SCAN's gap is 2.24 eV, and its least direct gap is 2.37 eV. Here k is in the reciprocal axes of the conventional cell."]}, "run_times": {"this_calculation": ["r²SCAN single point, 2 runs (13 atoms): 10 s (15 k-points) and 33 s (25 k-points, spin-polarised) on 4 vCPUs (Intel Xeon).", "r²SCAN single point (13 atoms, 80 k-points): 11 s on 16 vCPUs (AMD EPYC).", "r²SCAN relaxation, 2 runs (13 atoms): 9 s (80 k-points, 2 steps) and 11 s (25 k-points, 7 steps) on 16 vCPUs.", "B3LYP relaxation, 2 runs (13 atoms, 15 k-points): 27 s (2 steps) and 78 s (9 steps) on 16 vCPUs (AMD EPYC).", "r²SCAN single point with band energies (13 atoms, 25 k-points, bands at 35 k-points): 9 s on 16 vCPUs (AMD EPYC).", "r²SCAN single point with band energies (13 atoms, 25 k-points, bands at 14 k-points): 14 s on 4 vCPUs (Intel Xeon).", "B3LYP single point with band energies (13 atoms, 25 k-points, bands at 4 k-points): 34 s on 32 vCPUs (AMD EPYC).", "Together these used 61 vCPU-minutes."]}}